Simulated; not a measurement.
{"material": "Rh on CdZnTe₂(001)", "family": "semiconductors under one contact", "design": {"semiconductor": "CdZnTe2", "face": "(001)", "contact": "Rh"}, "name": "Rh on CdZnTe₂(001)", "semiconductor": "CdZnTe2", "semiconductor_face": "(001)", "contact": "Rh", "contact_structure": "fcc", "contact_space_group": "Fm-3m", "spin": "none, so any magnetic order is left out", "terminating_element": null, "segregated_element": null, "method": "Periodic cells of alternating semiconductor and contact, each with two interfaces and its own orientation of the contact, which takes the strain. The learned potential PET-MAD chose each cell's endings and arrangement. Our DFT code then relaxed all but the semiconductor's middle in r²SCAN (PAW, 480 eV). A barrier joins r²SCAN's Fermi level to the bulk's HSE06 band edges through the electrostatic potential in that middle, with spin–orbit coupling in the valence edge. It and the interface energy are means of the cell's two interfaces. The interface energy is against the bulk semiconductor and the strained contact, whose strain energy is the learned potential's, at the chemical potentials given, which are in the middle of any range that is left free, and against the pure element for any added atoms. That with no reservoir has each cell at the potentials that favour it least, of those that the two crystals allow with the difference between the two mixed elements held as given. A relaxation has settled once its forces are under 0.12 eV/Å and the next step promises under 0.03 eV, or once they are under 0.35 eV/Å and two steps have gained under 0.03 eV.", "check_against_measurements": {"summary": "The calculated electron barriers were compared with 84 published values, for cleanly laid metals and a few silicides on 16 semiconductors, and their difference between two semiconductors under one contact was 0.42 eV off (root mean square), or 0.38 eV without two partly finished cases. Diamond, SiC, GaN and ZnO were then set aside, as their barriers had been 0.6 to 1.2 eV off in separate checks of changing the contact, and on the other eleven it was 0.30 eV off, against 0.58 eV for predicting none, with barriers that were 0.16 eV too low on average, and nearly 0.4 eV on ZnS, ZnTe and CdTe. The difference between two contacts on one III–V crystal was worse than predicting none, and so was that between two nitrides or other such compounds on Si or Ge. On Ge, counting a later comparison, six of the seven contacts that were calculated under 0.35 eV measure 0.49 to 0.60. The ordered alloys, InAs, GaSb, AlSb, AlP, BP, BAs, BeTe, CdSe, the polar faces of CdS, compound contacts on any of these but Si and Ge, hole barriers, interface energies and the effect of changing the face are unchecked.", "properties": {"electron barrier": {"bar": "missed, with an error in a change of 0.42 eV, against a bar of 0.40 and 1.50 for predicting no change, once two partly finished cases are counted", "least_change_taken_as_resolved": "0.45 eV"}}, "failed": {"a barrier's change between two contacts on one III–V crystal": "an error in a change of 0.22 eV, against a bar of 0.40 and 0.17 for predicting no change", "a barrier's change between two nitrides or other such compounds on Si or Ge": "an error in a change of 0.36 eV, against a bar of 0.40 and 0.26 for predicting no change"}}, "notes": ["every interface is clean and at 0 K; the search lets the outer 3 to 4 Å of each crystal mix, which for a reactive metal can take up most or all of the contact, as that may be only 11 Å thick", "the search is short and can miss the lowest arrangement, and the barriers have no image lowering or band bending", "the k-mesh is shifted to leave out the zone's centre, so states at a band's very edge aren't sampled; a negative barrier means that the Fermi level lies in the band, and its size is rough", "VASP supplied the band edges' small steps from the k-mesh to the true extrema, and the spin–orbit shift", "the two mixed elements' chemical potentials differ as the energies of formation of CdTe and ZnTe do, or as nearly as the contact allows", "CdZnTe₂ is an ordered crystal, which stands for the alloy with equal parts", "a parent compound's calculated gap is 0.2 to 0.4 eV too narrow, so this crystal's is probably narrower than the real alloy's"], "caution": "Some of these results are doubtful; see the notes after them.", "electron_barrier_eV": 0.89, "hole_barrier_eV": 0.59, "hse06_band_gap_eV": 1.48, "interface_energy_J_per_m2": 0.77, "interface_energy_with_no_reservoir_J_per_m2": 0.96, "values_are": "means over the cells", "cells_without_a_result": 0, "barrier_standard_error_eV": 0.08, "barrier_standard_error_is": "from the difference between a cell's two interfaces", "chemical_potentials_against_the_elements_eV": {"Cd": -0.56, "Zn": -0.56, "Te": -0.56, "Rh": 0.0}, "cells": [{"contact_face": "(100)", "contact_strains_percent": [3.1, 3.1], "area_angstrom2": 99.8, "formula": "Cd20Rh88Te45Zn21", "electron_barrier_eV": 0.84, "hole_barrier_eV": 0.64, "interface_energy_J_per_m2": 0.72, "rough_electron_barriers_at_the_semiconductors_upper_and_lower_faces_from_the_field_in_its_middle_eV": [0.72, 0.96], "depth_of_the_deepest_atom_whose_bonding_differs_from_the_bulks_angstrom": 3.5, "k_mesh": [4, 4, 1], "largest_force_eV_per_angstrom": 0.078, "relaxation_settled": true, "thickest_mixed_layer_angstrom": 0.0, "contact_atoms": 88, "contact_atoms_over_3.6_angstrom_from_the_semiconductors": 50, "structure_from_the_learned_potential": {"lattice_angstrom": [[4.468, 8.936, 0.0], [-8.936, 4.468, 0.0], [3.193, -0.702, 39.079]], "species": ["Rh", "Rh", "Rh", "Rh", "Rh", "Rh", "Rh", "Rh", "Rh", "Rh", "Rh", "Rh", "Rh", "Rh", "Rh", "Rh", "Rh", "Rh", "Rh", "Rh", "Rh", "Rh", "Rh", "Te", "Te", "Te", "Te", "Te", "Cd", "Cd", "Cd", "Cd", "Cd", "Te", "Te", "Te", "Te", "Te", "Zn", "Zn", "Zn", "Zn", "Zn", "Te", "Te", "Te", "Te", "Te", "Cd", "Cd", "Cd", "Cd", "Cd", "Te", "Te", "Te", "Te", "Te", "Zn", "Zn", "Zn", "Zn", "Zn", "Te", "Te", "Te", "Te", "Te", "Cd", "Cd", "Cd", "Cd", "Cd", "Te", "Te", "Te", "Te", "Te", "Zn", "Zn", "Zn", "Zn", "Zn", "Te", "Te", "Te", "Te", "Te", "Cd", "Cd", "Cd", "Cd", "Cd", "Te", "Te", "Te", "Te", "Te", "Zn", "Zn", "Te", "Zn", "Te", "Zn", "Te", "Te", "Te", "Zn", "Zn", "Rh", "Rh", "Rh", "Rh", "Rh", "Rh", "Rh", "Rh", "Rh", "Rh", "Rh", "Rh", "Rh", "Rh", "Rh", "Rh", "Rh", "Rh", "Rh", "Rh", "Rh", "Rh", "Rh", "Rh", "Rh", "Rh", "Rh", "Rh", "Rh", "Rh", "Rh", "Rh", "Rh", "Rh", "Rh", "Rh", "Rh", "Rh", "Rh", "Rh", "Rh", "Rh", "Rh", "Rh", "Rh", "Rh", "Rh", "Rh", "Rh", "Rh", "Rh", "Rh", "Rh", "Rh", "Rh", "Rh", "Rh", "Rh", "Rh", "Rh", "Rh", "Rh", "Rh", "Rh", "Rh"], "cartesian_positions_angstrom": [[-0.567, 2.38, -15.532], [-6.743, 7.251, -15.503], [-3.334, 2.088, -15.505], [-6.401, 4.484, -15.492], [4.255, 8.579, -15.497], [-3.657, 4.831, -15.49], [-1.229, 7.944, -15.486], [1.517, 8.256, -15.485], [-0.882, 5.157, -15.469], [-1.56, 10.639, -15.488], [1.821, 5.453, -15.439], [-3.974, 7.58, -15.471], [-4.321, 10.304, -15.459], [-3.119, 11.836, -13.685], [-4.945, 3.326, -13.676], [2.719, 9.788, -13.67], [-7.867, 5.667, -13.644], [-2.189, 3.524, -13.633], [-2.413, 6.372, -13.623], [-5.221, 6.097, -13.617], [0.024, 9.669, -13.603], [-2.613, 9.114, -13.533], [2.98, 6.964, -13.503], [0.369, 3.692, -13.417], [0.279, 7.118, -13.399], [-5.141, 8.87, -13.303], [-4.624, 13.087, -11.988], [-3.653, 4.805, -11.957], [-1.796, 10.804, -11.482], [-2.401, 1.971, -11.255], [-6.672, 6.438, -11.199], [-2.338, 7.672, -11.142], [2.329, 6.519, -10.804], [-0.104, 6.724, -9.395], [-0.031, 2.246, -9.391], [0.006, 11.125, -9.301], [-4.503, 6.83, -9.282], [-4.242, 11.073, -9.245], [-4.459, 4.512, -7.868], [-4.485, 8.959, -7.747], [0.006, -0.003, -7.895], [-0.015, 4.443, -7.882], [0.014, 8.9, -7.834], [-6.702, 4.468, -6.376], [2.234, 4.468, -6.376], [2.234, 8.936, -6.376], [-2.234, 4.468, -6.376], [-2.234, 8.936, -6.376], [-2.234, 11.169, -4.653], [-6.702, 6.702, -4.653], [2.234, 6.702, -4.653], [-2.234, 2.234, -4.653], [-2.234, 6.702, -4.653], [0.0, 11.169, -2.929], [-4.468, 6.702, -2.929], [-4.468, 11.169, -2.929], [0.0, 2.234, -2.929], [0.0, 6.702, -2.929], [-4.468, 4.468, -1.464], [-4.468, 8.936, -1.464], [0.0, 0.0, -1.464], [0.0, 4.468, -1.464], [0.0, 8.936, -1.464], [-6.702, 4.468, 0.0], [2.234, 4.468, 0.0], [2.234, 8.936, 0.0], [-2.234, 4.468, 0.0], [-2.234, 8.936, 0.0], [-2.234, 11.169, 1.724], [-6.702, 6.702, 1.724], [2.234, 6.702, 1.724], [-2.234, 2.234, 1.724], [-2.234, 6.702, 1.724], [0.0, 11.169, 3.447], [-4.468, 6.702, 3.447], [-4.468, 11.169, 3.447], [0.0, 2.234, 3.447], [0.0, 6.702, 3.447], [-4.468, 4.468, 4.912], [-4.468, 8.936, 4.912], [0.0, 0.0, 4.912], [0.0, 4.468, 4.912], [0.0, 8.936, 4.912], [-6.702, 4.468, 6.376], [2.234, 4.468, 6.376], [2.234, 8.936, 6.376], [-2.234, 4.468, 6.376], [-2.234, 8.936, 6.376], [-2.274, 11.184, 8.072], [-6.745, 6.658, 8.154], [2.172, 6.72, 8.088], [-2.058, 2.197, 8.115], [-2.238, 6.687, 8.101], [-4.407, 2.674, 9.543], [0.064, 2.002, 9.924], [-4.546, 11.457, 9.85], [-0.039, 6.797, 9.926], [-4.433, 6.51, 9.924], [-4.554, 8.985, 10.466], [-0.246, 9.297, 10.456], [-2.433, 9.278, 12.112], [0.106, 1.242, 12.504], [-0.72, 4.142, 12.584], [-4.428, 11.935, 12.601], [-6.373, 8.946, 12.638], [1.534, 9.813, 12.647], [-5.813, 3.661, 12.646], [-0.672, 7.023, 12.653], [-3.714, 6.424, 12.655], [-2.671, 10.842, 14.166], [1.083, 2.913, 14.215], [0.752, 5.666, 14.257], [-1.667, 2.528, 14.308], [-7.503, 4.65, 14.338], [-4.392, 2.248, 14.349], [3.18, 8.728, 14.35], [-2.349, 8.024, 14.351], [-2.059, 5.35, 14.366], [-5.411, 10.492, 14.442], [-5.063, 7.698, 14.465], [0.413, 8.391, 14.466], [-4.732, 5.023, 14.493], [-4.182, 12.024, 16.186], [-0.446, 4.109, 16.182], [-0.108, 1.379, 16.185], [-3.854, 9.286, 16.197], [-5.986, 3.392, 16.203], [-1.142, 9.624, 16.191], [-0.816, 6.839, 16.203], [-6.333, 6.195, 16.204], [1.956, 7.2, 16.206], [-3.195, 3.771, 16.218], [-6.677, 8.926, 16.223], [1.636, 9.974, 16.243], [-3.508, 6.569, 16.273], [-2.674, 10.809, 18.051], [-7.499, 4.658, 18.05], [0.395, 8.389, 18.034], [-4.413, 2.223, 18.034], [-4.757, 4.964, 18.04], [-5.118, 7.741, 18.054], [-5.424, 10.482, 18.014], [3.18, 8.749, 18.052], [-1.649, 2.59, 18.041], [-1.985, 5.286, 18.06], [-2.322, 8.104, 18.067], [1.075, 2.917, 18.033], [0.748, 5.667, 18.045], [-5.955, 3.425, 19.926], [-6.302, 6.19, 19.892], [1.621, 9.957, 19.886], [-3.208, 3.768, 19.9], [-3.554, 6.518, 19.892], [-3.882, 9.271, 19.913], [-4.232, 11.999, 19.906], [-0.099, 1.382, 19.905], [-0.454, 4.138, 19.924], [-0.796, 6.873, 19.924], [-1.132, 9.626, 19.919], [-6.646, 8.944, 19.907], [1.962, 7.204, 19.898], [-4.74, 4.967, 21.749], [-5.113, 7.73, 21.754], [-1.669, 2.584, 21.742], [-1.998, 5.33, 21.771], [-2.342, 8.076, 21.776], [-2.69, 10.806, 21.792], [-7.511, 4.628, 21.74], [1.087, 2.92, 21.766], [0.762, 5.679, 21.777], [0.393, 8.42, 21.75], [-4.384, 2.223, 21.768], [-5.434, 10.457, 21.782], [3.181, 8.756, 21.731]]}, "structure_relaxed_in_r2scan": {"lattice_angstrom": [[4.468, 8.936, 0.0], [-8.936, 4.468, 0.0], [3.189, -0.696, 39.068]], "species": ["Rh", "Rh", "Rh", "Rh", "Rh", "Rh", "Rh", "Rh", "Rh", "Rh", "Rh", "Rh", "Rh", "Rh", "Rh", "Rh", "Rh", "Rh", "Rh", "Rh", "Rh", "Rh", "Rh", "Te", "Te", "Te", "Te", "Te", "Cd", "Cd", "Cd", "Cd", "Cd", "Te", "Te", "Te", "Te", "Te", "Zn", "Zn", "Zn", "Zn", "Zn", "Te", "Te", "Te", "Te", "Te", "Cd", "Cd", "Cd", "Cd", "Cd", "Te", "Te", "Te", "Te", "Te", "Zn", "Zn", "Zn", "Zn", "Zn", "Te", "Te", "Te", "Te", "Te", "Cd", "Cd", "Cd", "Cd", "Cd", "Te", "Te", "Te", "Te", "Te", "Zn", "Zn", "Zn", "Zn", "Zn", "Te", "Te", "Te", "Te", "Te", "Cd", "Cd", "Cd", "Cd", "Cd", "Te", "Te", "Te", "Te", "Te", "Zn", "Zn", "Te", "Zn", "Te", "Zn", "Te", "Te", "Te", "Zn", "Zn", "Rh", "Rh", "Rh", "Rh", "Rh", "Rh", "Rh", "Rh", "Rh", "Rh", "Rh", "Rh", "Rh", "Rh", "Rh", "Rh", "Rh", "Rh", "Rh", "Rh", "Rh", "Rh", "Rh", "Rh", "Rh", "Rh", "Rh", "Rh", "Rh", "Rh", "Rh", "Rh", "Rh", "Rh", "Rh", "Rh", "Rh", "Rh", "Rh", "Rh", "Rh", "Rh", "Rh", "Rh", "Rh", "Rh", "Rh", "Rh", "Rh", "Rh", "Rh", "Rh", "Rh", "Rh", "Rh", "Rh", "Rh", "Rh", "Rh", "Rh", "Rh", "Rh", "Rh", "Rh", "Rh"], "cartesian_positions_angstrom": [[-0.587, 2.367, -15.532], [-6.729, 7.185, -15.536], [-3.307, 2.061, -15.505], [-6.378, 4.49, -15.497], [4.258, 8.576, -15.482], [-3.646, 4.84, -15.48], [-1.228, 7.943, -15.482], [1.523, 8.257, -15.49], [-0.922, 5.149, -15.499], [-1.564, 10.638, -15.5], [1.795, 5.383, -15.335], [-3.947, 7.577, -15.479], [-4.3, 10.322, -15.475], [-3.1, 11.849, -13.686], [-4.918, 3.316, -13.688], [2.72, 9.779, -13.658], [-7.859, 5.662, -13.651], [-2.182, 3.528, -13.648], [-2.4, 6.371, -13.627], [-5.19, 6.098, -13.618], [0.015, 9.657, -13.623], [-2.625, 9.116, -13.544], [3.012, 6.993, -13.489], [0.39, 3.695, -13.473], [0.3, 7.123, -13.411], [-5.151, 8.876, -13.371], [-4.594, 13.092, -11.983], [-3.648, 4.795, -11.968], [-1.743, 10.765, -11.526], [-2.398, 1.979, -11.265], [-6.664, 6.444, -11.217], [-2.369, 7.704, -11.16], [2.321, 6.535, -10.804], [-0.116, 6.72, -9.404], [-0.025, 2.252, -9.394], [0.003, 11.125, -9.297], [-4.51, 6.832, -9.279], [-4.26, 11.08, -9.232], [-4.464, 4.517, -7.865], [-4.487, 8.964, -7.744], [0.001, 0.001, -7.888], [-0.013, 4.45, -7.882], [0.015, 8.89, -7.838], [-6.702, 4.468, -6.376], [2.234, 4.468, -6.376], [2.234, 8.936, -6.376], [-2.234, 4.468, -6.376], [-2.234, 8.936, -6.376], [-2.234, 11.169, -4.653], [-6.702, 6.702, -4.653], [2.234, 6.702, -4.653], [-2.234, 2.234, -4.653], [-2.234, 6.702, -4.653], [0.0, 11.169, -2.929], [-4.468, 6.702, -2.929], [-4.468, 11.169, -2.929], [0.0, 2.234, -2.929], [0.0, 6.702, -2.929], [-4.468, 4.468, -1.464], [-4.468, 8.936, -1.464], [0.0, 0.0, -1.464], [0.0, 4.468, -1.464], [0.0, 8.936, -1.464], [-6.702, 4.468, 0.0], [2.234, 4.468, 0.0], [2.234, 8.936, 0.0], [-2.234, 4.468, 0.0], [-2.234, 8.936, 0.0], [-2.234, 11.169, 1.724], [-6.702, 6.702, 1.724], [2.234, 6.702, 1.724], [-2.234, 2.234, 1.724], [-2.234, 6.702, 1.724], [0.0, 11.169, 3.447], [-4.468, 6.702, 3.447], [-4.468, 11.169, 3.447], [0.0, 2.234, 3.447], [0.0, 6.702, 3.447], [-4.468, 4.468, 4.912], [-4.468, 8.936, 4.912], [0.0, 0.0, 4.912], [0.0, 4.468, 4.912], [0.0, 8.936, 4.912], [-6.702, 4.468, 6.376], [2.234, 4.468, 6.376], [2.234, 8.936, 6.376], [-2.234, 4.468, 6.376], [-2.234, 8.936, 6.376], [-2.269, 11.185, 8.072], [-6.743, 6.663, 8.154], [2.162, 6.721, 8.084], [-2.076, 2.197, 8.117], [-2.248, 6.691, 8.112], [-4.412, 2.69, 9.538], [0.062, 1.972, 9.918], [-4.551, 11.47, 9.831], [-0.042, 6.82, 9.918], [-4.436, 6.512, 9.929], [-4.534, 8.996, 10.451], [-0.275, 9.318, 10.466], [-2.45, 9.288, 12.128], [0.136, 1.255, 12.503], [-0.751, 4.144, 12.624], [-4.457, 11.926, 12.581], [-6.382, 8.944, 12.678], [1.527, 9.818, 12.685], [-5.816, 3.667, 12.676], [-0.646, 7.013, 12.639], [-3.729, 6.438, 12.65], [-2.692, 10.857, 14.178], [1.076, 2.915, 14.238], [0.746, 5.663, 14.276], [-1.68, 2.523, 14.348], [-7.508, 4.65, 14.361], [-4.405, 2.237, 14.387], [3.187, 8.73, 14.345], [-2.347, 7.996, 14.325], [-2.084, 5.36, 14.393], [-5.405, 10.493, 14.453], [-5.057, 7.704, 14.481], [0.397, 8.388, 14.472], [-4.731, 5.031, 14.49], [-4.203, 12.028, 16.195], [-0.461, 4.117, 16.191], [-0.096, 1.372, 16.194], [-3.857, 9.28, 16.199], [-5.981, 3.392, 16.208], [-1.151, 9.609, 16.194], [-0.796, 6.845, 16.222], [-6.327, 6.184, 16.215], [1.951, 7.193, 16.212], [-3.21, 3.778, 16.23], [-6.675, 8.923, 16.208], [1.636, 9.964, 16.226], [-3.513, 6.565, 16.278], [-2.671, 10.803, 18.054], [-7.494, 4.647, 18.047], [0.411, 8.396, 18.044], [-4.418, 2.206, 18.029], [-4.767, 4.96, 18.06], [-5.124, 7.749, 18.056], [-5.42, 10.468, 18.017], [3.174, 8.759, 18.046], [-1.655, 2.586, 18.035], [-1.995, 5.296, 18.062], [-2.333, 8.098, 18.069], [1.078, 2.929, 18.03], [0.75, 5.656, 18.052], [-5.955, 3.424, 19.911], [-6.302, 6.188, 19.895], [1.626, 9.945, 19.877], [-3.202, 3.768, 19.887], [-3.557, 6.524, 19.897], [-3.889, 9.274, 19.922], [-4.243, 12.006, 19.897], [-0.11, 1.385, 19.886], [-0.461, 4.132, 19.906], [-0.794, 6.881, 19.918], [-1.141, 9.616, 19.915], [-6.633, 8.942, 19.901], [1.971, 7.217, 19.89], [-4.75, 4.94, 21.74], [-5.11, 7.722, 21.76], [-1.66, 2.578, 21.733], [-1.975, 5.319, 21.739], [-2.346, 8.077, 21.774], [-2.7, 10.809, 21.779], [-7.504, 4.621, 21.727], [1.064, 2.914, 21.743], [0.759, 5.672, 21.745], [0.393, 8.433, 21.743], [-4.382, 2.233, 21.747], [-5.428, 10.451, 21.784], [3.171, 8.757, 21.729]]}}, {"contact_face": "(100)", "contact_strains_percent": [3.1, 3.1], "area_angstrom2": 99.8, "formula": "Cd20Rh89Te45Zn20", "electron_barrier_eV": 0.96, "hole_barrier_eV": 0.52, "interface_energy_J_per_m2": 0.72, "rough_electron_barriers_at_the_semiconductors_upper_and_lower_faces_from_the_field_in_its_middle_eV": [1.04, 0.88], "depth_of_the_deepest_atom_whose_bonding_differs_from_the_bulks_angstrom": 3.4, "k_mesh": [4, 4, 1], "largest_force_eV_per_angstrom": 0.088, "relaxation_settled": true, "thickest_mixed_layer_angstrom": 0.0, "contact_atoms": 89, "contact_atoms_over_3.6_angstrom_from_the_semiconductors": 50, "structure_from_the_learned_potential": {"lattice_angstrom": [[4.468, 8.936, 0.0], [-8.936, 4.468, 0.0], [0.799, -2.765, 38.989]], "species": ["Rh", "Rh", "Rh", "Rh", "Rh", "Rh", "Rh", "Rh", "Rh", "Rh", "Rh", "Rh", "Rh", "Rh", "Rh", "Rh", "Rh", "Rh", "Rh", "Rh", "Rh", "Rh", "Rh", "Rh", "Te", "Te", "Te", "Te", "Te", "Cd", "Cd", "Cd", "Cd", "Cd", "Te", "Te", "Te", "Te", "Te", "Zn", "Zn", "Zn", "Zn", "Zn", "Te", "Te", "Te", "Te", "Te", "Cd", "Cd", "Cd", "Cd", "Cd", "Te", "Te", "Te", "Te", "Te", "Zn", "Zn", "Zn", "Zn", "Zn", "Te", "Te", "Te", "Te", "Te", "Cd", "Cd", "Cd", "Cd", "Cd", "Te", "Te", "Te", "Te", "Te", "Zn", "Zn", "Zn", "Zn", "Zn", "Te", "Te", "Te", "Te", "Te", "Cd", "Cd", "Cd", "Cd", "Cd", "Te", "Te", "Te", "Te", "Te", "Zn", "Zn", "Zn", "Te", "Zn", "Te", "Zn", "Te", "Te", "Te", "Rh", "Rh", "Rh", "Rh", "Rh", "Rh", "Rh", "Rh", "Rh", "Rh", "Rh", "Rh", "Rh", "Rh", "Rh", "Rh", "Rh", "Rh", "Rh", "Rh", "Rh", "Rh", "Rh", "Rh", "Rh", "Rh", "Rh", "Rh", "Rh", "Rh", "Rh", "Rh", "Rh", "Rh", "Rh", "Rh", "Rh", "Rh", "Rh", "Rh", "Rh", "Rh", "Rh", "Rh", "Rh", "Rh", "Rh", "Rh", "Rh", "Rh", "Rh", "Rh", "Rh", "Rh", "Rh", "Rh", "Rh", "Rh", "Rh", "Rh", "Rh", "Rh", "Rh", "Rh", "Rh"], "cartesian_positions_angstrom": [[-2.847, 9.216, -15.612], [-1.137, 0.615, -15.606], [0.946, 8.173, -15.61], [2.294, 5.744, -15.61], [-5.236, 7.849, -15.613], [-4.209, 11.614, -15.586], [-6.307, 4.033, -15.588], [-0.463, 10.584, -15.584], [-7.663, 6.461, -15.569], [-1.468, 6.784, -15.559], [-2.487, 3.038, -15.565], [-3.868, 5.441, -15.569], [-0.109, 4.39, -15.557], [-4.409, 3.537, -13.819], [-5.736, 6.002, -13.789], [-3.359, 7.324, -13.772], [1.458, 10.085, -13.758], [2.801, 7.624, -13.744], [-8.168, 4.567, -13.729], [0.461, 6.284, -13.719], [-0.626, 2.489, -13.711], [1.833, 3.834, -13.682], [-2.069, 4.935, -13.612], [-2.34, 10.99, -13.584], [-4.766, 9.738, -13.574], [-0.856, 8.696, -13.505], [-6.224, 4.151, -12.068], [-0.084, 4.402, -12.04], [3.341, 9.454, -12.001], [-2.982, 3.01, -11.605], [-2.511, 6.483, -11.302], [1.949, 6.785, -11.243], [-6.533, 7.078, -11.22], [-2.354, 10.504, -10.827], [-4.669, 11.095, -9.348], [-0.183, 6.756, -9.354], [0.035, 11.114, -9.303], [-4.475, 6.715, -9.285], [0.104, 2.263, -9.315], [-4.49, 4.441, -7.832], [-4.478, 8.938, -7.803], [0.018, 0.025, -7.894], [0.008, 4.473, -7.883], [0.026, 8.886, -7.808], [-6.702, 4.468, -6.376], [2.234, 4.468, -6.376], [2.234, 8.936, -6.376], [-2.234, 4.468, -6.376], [-2.234, 8.936, -6.376], [-2.234, 11.169, -4.653], [-6.702, 6.702, -4.653], [2.234, 6.702, -4.653], [-2.234, 2.234, -4.653], [-2.234, 6.702, -4.653], [0.0, 11.169, -2.929], [-4.468, 6.702, -2.929], [-4.468, 11.169, -2.929], [0.0, 2.234, -2.929], [0.0, 6.702, -2.929], [-4.468, 4.468, -1.464], [-4.468, 8.936, -1.464], [0.0, 0.0, -1.464], [0.0, 4.468, -1.464], [0.0, 8.936, -1.464], [-6.702, 4.468, 0.0], [2.234, 4.468, 0.0], [2.234, 8.936, 0.0], [-2.234, 4.468, 0.0], [-2.234, 8.936, 0.0], [-2.234, 11.169, 1.724], [-6.702, 6.702, 1.724], [2.234, 6.702, 1.724], [-2.234, 2.234, 1.724], [-2.234, 6.702, 1.724], [0.0, 11.169, 3.447], [-4.468, 6.702, 3.447], [-4.468, 11.169, 3.447], [0.0, 2.234, 3.447], [0.0, 6.702, 3.447], [-4.468, 4.468, 4.912], [-4.468, 8.936, 4.912], [0.0, 0.0, 4.912], [0.0, 4.468, 4.912], [0.0, 8.936, 4.912], [-6.702, 4.468, 6.376], [2.234, 4.468, 6.376], [2.234, 8.936, 6.376], [-2.234, 4.468, 6.376], [-2.234, 8.936, 6.376], [-2.103, 11.18, 8.151], [-6.558, 6.686, 8.041], [2.039, 6.726, 8.115], [-2.254, 2.247, 8.092], [-2.316, 6.732, 8.187], [-4.516, 10.84, 9.646], [0.105, 2.326, 9.651], [0.131, 10.875, 9.902], [-0.127, 6.716, 9.919], [-4.609, 6.491, 10.082], [-4.473, 13.285, 10.043], [-3.552, 2.557, 12.312], [-0.026, 7.94, 12.294], [1.979, 5.486, 12.371], [-5.822, 7.292, 12.406], [-0.895, 4.079, 12.404], [-4.3, 5.133, 12.429], [2.802, 9.164, 12.424], [-6.918, 3.702, 12.44], [-3.19, 8.846, 12.452], [1.213, 3.527, 14.01], [-0.145, 5.953, 14.088], [-1.228, 2.154, 14.111], [-5.225, 9.322, 14.116], [0.821, 9.686, 14.137], [2.243, 7.313, 14.15], [-6.345, 5.593, 14.175], [-2.89, 10.746, 14.186], [-4.993, 3.196, 14.204], [-2.619, 4.557, 14.201], [-4.282, 13.161, 14.21], [-3.902, 6.953, 14.212], [-1.498, 8.314, 14.278], [0.689, 1.666, 15.986], [1.732, 5.393, 15.987], [-5.831, 7.488, 15.994], [-0.66, 4.032, 15.998], [-3.092, 2.652, 16.006], [-1.004, 10.231, 16.02], [-2.024, 6.424, 16.02], [2.727, 9.2, 16.03], [-4.789, 11.254, 16.018], [-4.499, 5.076, 16.038], [0.395, 7.799, 16.04], [-6.863, 3.714, 16.063], [-3.418, 8.86, 16.063], [0.858, 9.726, 17.866], [-4.957, 3.164, 17.869], [-2.916, 10.744, 17.86], [-4.311, 13.152, 17.842], [-1.179, 2.168, 17.848], [-2.571, 4.545, 17.832], [-3.946, 6.943, 17.858], [-6.372, 5.626, 17.865], [1.22, 3.516, 17.835], [-0.152, 5.928, 17.856], [-1.502, 8.326, 17.857], [-5.326, 9.382, 17.844], [2.269, 7.263, 17.857], [-3.078, 2.651, 19.728], [-4.455, 5.066, 19.724], [-6.862, 3.692, 19.712], [0.696, 1.634, 19.702], [-0.668, 4.034, 19.71], [-2.05, 6.438, 19.7], [-3.428, 8.861, 19.707], [-5.82, 7.473, 19.72], [1.728, 5.416, 19.734], [0.354, 7.812, 19.717], [-1.017, 10.232, 19.719], [-4.805, 11.264, 19.715], [2.765, 9.208, 19.714], [-2.541, 4.536, 21.564], [-3.934, 6.986, 21.554], [-6.371, 5.566, 21.573], [1.201, 3.527, 21.574], [-0.157, 5.921, 21.575], [-1.547, 8.347, 21.565], [-2.918, 10.756, 21.577], [-5.304, 9.352, 21.562], [2.235, 7.335, 21.563], [0.893, 9.711, 21.582], [-4.99, 3.175, 21.573], [-4.263, 13.148, 21.576], [-1.18, 2.141, 21.588]]}, "structure_relaxed_in_r2scan": {"lattice_angstrom": [[4.468, 8.936, 0.0], [-8.936, 4.468, 0.0], [0.797, -2.761, 38.986]], "species": ["Rh", "Rh", "Rh", "Rh", "Rh", "Rh", "Rh", "Rh", "Rh", "Rh", "Rh", "Rh", "Rh", "Rh", "Rh", "Rh", "Rh", "Rh", "Rh", "Rh", "Rh", "Rh", "Rh", "Rh", "Te", "Te", "Te", "Te", "Te", "Cd", "Cd", "Cd", "Cd", "Cd", "Te", "Te", "Te", "Te", "Te", "Zn", "Zn", "Zn", "Zn", "Zn", "Te", "Te", "Te", "Te", "Te", "Cd", "Cd", "Cd", "Cd", "Cd", "Te", "Te", "Te", "Te", "Te", "Zn", "Zn", "Zn", "Zn", "Zn", "Te", "Te", "Te", "Te", "Te", "Cd", "Cd", "Cd", "Cd", "Cd", "Te", "Te", "Te", "Te", "Te", "Zn", "Zn", "Zn", "Zn", "Zn", "Te", "Te", "Te", "Te", "Te", "Cd", "Cd", "Cd", "Cd", "Cd", "Te", "Te", "Te", "Te", "Te", "Zn", "Zn", "Zn", "Te", "Zn", "Te", "Zn", "Te", "Te", "Te", "Rh", "Rh", "Rh", "Rh", "Rh", "Rh", "Rh", "Rh", "Rh", "Rh", "Rh", "Rh", "Rh", "Rh", "Rh", "Rh", "Rh", "Rh", "Rh", "Rh", "Rh", "Rh", "Rh", "Rh", "Rh", "Rh", "Rh", "Rh", "Rh", "Rh", "Rh", "Rh", "Rh", "Rh", "Rh", "Rh", "Rh", "Rh", "Rh", "Rh", "Rh", "Rh", "Rh", "Rh", "Rh", "Rh", "Rh", "Rh", "Rh", "Rh", "Rh", "Rh", "Rh", "Rh", "Rh", "Rh", "Rh", "Rh", "Rh", "Rh", "Rh", "Rh", "Rh", "Rh", "Rh"], "cartesian_positions_angstrom": [[-2.827, 9.23, -15.609], [-1.12, 0.602, -15.602], [0.966, 8.167, -15.609], [2.29, 5.759, -15.61], [-5.241, 7.831, -15.597], [-4.2, 11.613, -15.603], [-6.28, 4.054, -15.576], [-0.44, 10.592, -15.583], [-7.646, 6.471, -15.575], [-1.461, 6.787, -15.568], [-2.495, 3.019, -15.571], [-3.867, 5.445, -15.576], [-0.091, 4.401, -15.551], [-4.395, 3.523, -13.805], [-5.708, 6.01, -13.766], [-3.352, 7.322, -13.751], [1.475, 10.063, -13.754], [2.828, 7.616, -13.736], [-8.154, 4.557, -13.751], [0.466, 6.303, -13.718], [-0.618, 2.481, -13.732], [1.824, 3.867, -13.676], [-2.077, 4.929, -13.636], [-2.323, 11.043, -13.591], [-4.76, 9.709, -13.591], [-0.891, 8.7, -13.558], [-6.206, 4.167, -12.063], [-0.107, 4.413, -12.057], [3.36, 9.454, -12.024], [-2.986, 2.987, -11.606], [-2.572, 6.436, -11.311], [1.928, 6.793, -11.257], [-6.545, 7.099, -11.232], [-2.368, 10.499, -10.837], [-4.677, 11.096, -9.354], [-0.192, 6.762, -9.356], [0.021, 11.109, -9.298], [-4.498, 6.715, -9.276], [0.092, 2.272, -9.306], [-4.493, 4.434, -7.829], [-4.478, 8.947, -7.803], [0.02, 0.04, -7.89], [0.009, 4.479, -7.875], [0.026, 8.882, -7.802], [-6.702, 4.468, -6.376], [2.234, 4.468, -6.376], [2.234, 8.936, -6.376], [-2.234, 4.468, -6.376], [-2.234, 8.936, -6.376], [-2.234, 11.169, -4.653], [-6.702, 6.702, -4.653], [2.234, 6.702, -4.653], [-2.234, 2.234, -4.653], [-2.234, 6.702, -4.653], [0.0, 11.169, -2.929], [-4.468, 6.702, -2.929], [-4.468, 11.169, -2.929], [0.0, 2.234, -2.929], [0.0, 6.702, -2.929], [-4.468, 4.468, -1.464], [-4.468, 8.936, -1.464], [0.0, 0.0, -1.464], [0.0, 4.468, -1.464], [0.0, 8.936, -1.464], [-6.702, 4.468, 0.0], [2.234, 4.468, 0.0], [2.234, 8.936, 0.0], [-2.234, 4.468, 0.0], [-2.234, 8.936, 0.0], [-2.234, 11.169, 1.724], [-6.702, 6.702, 1.724], [2.234, 6.702, 1.724], [-2.234, 2.234, 1.724], [-2.234, 6.702, 1.724], [0.0, 11.169, 3.447], [-4.468, 6.702, 3.447], [-4.468, 11.169, 3.447], [0.0, 2.234, 3.447], [0.0, 6.702, 3.447], [-4.468, 4.468, 4.912], [-4.468, 8.936, 4.912], [0.0, 0.0, 4.912], [0.0, 4.468, 4.912], [0.0, 8.936, 4.912], [-6.702, 4.468, 6.376], [2.234, 4.468, 6.376], [2.234, 8.936, 6.376], [-2.234, 4.468, 6.376], [-2.234, 8.936, 6.376], [-2.199, 11.184, 8.108], [-6.565, 6.68, 8.036], [2.038, 6.729, 8.113], [-2.193, 2.254, 8.074], [-2.323, 6.737, 8.187], [-4.539, 10.855, 9.672], [0.12, 2.355, 9.665], [0.083, 10.768, 9.713], [-0.128, 6.674, 9.922], [-4.602, 6.418, 10.075], [-4.495, 13.309, 10.003], [-3.978, 2.32, 12.149], [-0.061, 7.908, 12.287], [1.984, 5.487, 12.427], [-5.836, 7.26, 12.394], [-0.937, 4.057, 12.475], [-4.235, 5.133, 12.45], [2.815, 9.2, 12.486], [-6.916, 3.718, 12.497], [-3.206, 8.837, 12.497], [1.217, 3.53, 14.03], [-0.125, 5.956, 14.118], [-1.199, 2.149, 14.201], [-5.217, 9.341, 14.173], [0.835, 9.701, 14.127], [2.265, 7.328, 14.193], [-6.333, 5.603, 14.202], [-2.877, 10.75, 14.218], [-4.957, 3.221, 14.196], [-2.604, 4.578, 14.284], [-4.272, 13.161, 14.248], [-3.909, 6.961, 14.241], [-1.484, 8.332, 14.283], [0.717, 1.676, 16.02], [1.748, 5.41, 16.01], [-5.824, 7.484, 16.022], [-0.638, 4.042, 16.023], [-3.094, 2.653, 16.026], [-0.977, 10.233, 16.04], [-2.012, 6.448, 16.041], [2.748, 9.196, 16.055], [-4.775, 11.254, 16.05], [-4.49, 5.083, 16.06], [0.395, 7.809, 16.048], [-6.842, 3.706, 16.064], [-3.403, 8.866, 16.069], [0.879, 9.728, 17.874], [-4.958, 3.176, 17.881], [-2.908, 10.746, 17.876], [-4.285, 13.153, 17.863], [-1.17, 2.17, 17.86], [-2.555, 4.546, 17.853], [-3.926, 6.956, 17.872], [-6.362, 5.616, 17.878], [1.234, 3.534, 17.858], [-0.14, 5.93, 17.863], [-1.498, 8.336, 17.876], [-5.313, 9.38, 17.864], [2.27, 7.283, 17.874], [-3.066, 2.664, 19.727], [-4.444, 5.074, 19.726], [-6.855, 3.703, 19.71], [0.706, 1.641, 19.709], [-0.667, 4.044, 19.724], [-2.036, 6.444, 19.719], [-3.408, 8.854, 19.718], [-5.815, 7.476, 19.728], [1.741, 5.421, 19.742], [0.367, 7.825, 19.728], [-1.002, 10.23, 19.722], [-4.804, 11.266, 19.718], [2.775, 9.208, 19.713], [-2.547, 4.538, 21.578], [-3.935, 6.974, 21.563], [-6.363, 5.569, 21.569], [1.199, 3.532, 21.571], [-0.139, 5.929, 21.576], [-1.532, 8.363, 21.574], [-2.896, 10.768, 21.57], [-5.285, 9.352, 21.557], [2.256, 7.338, 21.566], [0.902, 9.728, 21.578], [-4.982, 3.175, 21.564], [-4.259, 13.155, 21.576], [-1.173, 2.13, 21.586]]}}, {"contact_face": "(311)", "contact_strains_percent": [5.2, -4.9], "area_angstrom2": 59.9, "formula": "Cd12Rh54Te26Zn12", "electron_barrier_eV": 0.8, "hole_barrier_eV": 0.68, "interface_energy_J_per_m2": 0.75, "rough_electron_barriers_at_the_semiconductors_upper_and_lower_faces_from_the_field_in_its_middle_eV": [0.7, 0.9], "k_mesh": [4, 4, 1], "largest_force_eV_per_angstrom": 0.081, "relaxation_settled": true, "thickest_mixed_layer_angstrom": 0.2, "contact_atoms": 54, "contact_atoms_over_3.6_angstrom_from_the_semiconductors": 30, "structure_from_the_learned_potential": {"lattice_angstrom": [[4.468, 4.468, 0.0], [-8.936, 4.468, 0.0], [4.045, -2.333, 37.983]], "species": ["Rh", "Rh", "Rh", "Rh", "Rh", "Rh", "Rh", "Rh", "Rh", "Rh", "Rh", "Rh", "Rh", "Rh", "Rh", "Rh", "Te", "Te", "Te", "Cd", "Cd", "Cd", "Te", "Te", "Te", "Zn", "Zn", "Zn", "Te", "Te", "Te", "Cd", "Cd", "Cd", "Te", "Te", "Te", "Zn", "Zn", "Zn", "Te", "Te", "Te", "Cd", "Cd", "Cd", "Te", "Te", "Te", "Zn", "Zn", "Zn", "Te", "Te", "Te", "Cd", "Cd", "Cd", "Te", "Te", "Te", "Te", "Zn", "Zn", "Rh", "Rh", "Te", "Rh", "Zn", "Rh", "Rh", "Rh", "Rh", "Rh", "Rh", "Rh", "Rh", "Rh", "Rh", "Rh", "Rh", "Rh", "Rh", "Rh", "Rh", "Rh", "Rh", "Rh", "Rh", "Rh", "Rh", "Rh", "Rh", "Rh", "Rh", "Rh", "Rh", "Rh", "Rh", "Rh", "Rh", "Rh", "Rh", "Rh"], "cartesian_positions_angstrom": [[-5.632, 6.24, -16.239], [0.637, 1.774, -16.217], [-2.044, 1.791, -16.217], [-2.941, 6.249, -16.224], [-0.259, 6.235, -16.202], [-4.474, 4.211, -15.193], [3.568, 4.138, -15.15], [0.91, 4.189, -15.09], [-1.803, 4.25, -15.07], [-7.154, 4.174, -15.076], [2.1, 2.119, -13.913], [-0.613, 2.181, -13.901], [-3.226, 2.303, -13.856], [-4.12, 6.578, -13.856], [-1.434, 6.685, -13.804], [2.38, 4.579, -12.872], [-8.368, 4.579, -12.72], [-0.268, 4.532, -12.704], [-4.506, 4.243, -12.608], [-2.395, 6.62, -11.229], [-2.211, 2.141, -11.108], [2.296, 2.587, -11.07], [-0.061, 6.688, -9.352], [0.013, 2.248, -9.306], [-4.458, 6.68, -9.275], [-4.471, 4.412, -7.842], [0.009, 0.011, -7.838], [-0.002, 4.485, -7.849], [-6.702, 4.468, -6.376], [2.234, 4.468, -6.376], [-2.234, 4.468, -6.376], [-2.234, 6.702, -4.653], [-6.702, 6.702, -4.653], [-2.234, 2.234, -4.653], [-4.468, 2.234, -2.929], [-4.468, 6.702, -2.929], [0.0, 2.234, -2.929], [-4.468, 4.468, -1.464], [0.0, 0.0, -1.464], [0.0, 4.468, -1.464], [-6.702, 4.468, 0.0], [2.234, 4.468, 0.0], [-2.234, 4.468, 0.0], [-2.234, 6.702, 1.724], [-6.702, 6.702, 1.724], [-2.234, 2.234, 1.724], [-4.468, 2.234, 3.447], [-4.468, 6.702, 3.447], [0.0, 2.234, 3.447], [-4.468, 4.468, 4.912], [0.0, 0.0, 4.912], [0.0, 4.468, 4.912], [-6.702, 4.468, 6.376], [2.234, 4.468, 6.376], [-2.234, 4.468, 6.376], [-2.184, 6.703, 8.07], [-6.573, 6.73, 8.043], [-2.295, 2.256, 8.21], [0.164, 1.866, 9.719], [-4.441, 6.431, 9.834], [-0.115, 6.648, 9.91], [2.104, 4.273, 11.454], [-5.404, 4.495, 11.453], [-8.276, 4.383, 11.449], [0.68, 2.398, 12.366], [-5.248, 6.921, 12.403], [-1.895, 2.936, 12.447], [-4.568, 2.413, 12.558], [-2.683, 6.838, 12.623], [-6.935, 4.818, 13.593], [-0.783, 0.443, 13.617], [1.013, 4.806, 13.739], [-4.258, 4.849, 13.796], [-1.587, 4.981, 13.838], [2.278, 2.777, 14.712], [-3.087, 2.769, 14.816], [-3.994, 7.309, 14.829], [-0.386, 2.81, 14.864], [-1.276, 7.374, 14.898], [2.518, 5.208, 15.985], [0.746, 0.776, 15.952], [-0.176, 5.265, 16.062], [-5.53, 5.278, 16.017], [-2.864, 5.27, 16.054], [-5.257, 7.661, 17.151], [-2.592, 7.668, 17.165], [1.012, 3.189, 17.124], [-4.365, 3.212, 17.175], [-1.682, 3.194, 17.136], [-4.129, 5.619, 18.34], [-1.445, 5.605, 18.334], [-6.795, 5.608, 18.278], [1.258, 5.606, 18.277], [-0.531, 1.14, 18.262], [-2.983, 3.549, 19.46], [-0.294, 3.553, 19.452], [-5.659, 3.564, 19.467], [2.382, 3.548, 19.458], [-3.875, 8.042, 19.474], [-1.823, 1.487, 20.57], [0.871, 1.504, 20.569], [-0.024, 5.976, 20.589], [-5.409, 5.97, 20.631], [-2.722, 5.977, 20.589]]}, "structure_relaxed_in_r2scan": {"lattice_angstrom": [[4.468, 4.468, 0.0], [-8.936, 4.468, 0.0], [4.041, -2.283, 37.966]], "species": ["Rh", "Rh", "Rh", "Rh", "Rh", "Rh", "Rh", "Rh", "Rh", "Rh", "Rh", "Rh", "Rh", "Rh", "Rh", "Rh", "Te", "Te", "Te", "Cd", "Cd", "Cd", "Te", "Te", "Te", "Zn", "Zn", "Zn", "Te", "Te", "Te", "Cd", "Cd", "Cd", "Te", "Te", "Te", "Zn", "Zn", "Zn", "Te", "Te", "Te", "Cd", "Cd", "Cd", "Te", "Te", "Te", "Zn", "Zn", "Zn", "Te", "Te", "Te", "Cd", "Cd", "Cd", "Te", "Te", "Te", "Te", "Zn", "Zn", "Rh", "Rh", "Te", "Rh", "Zn", "Rh", "Rh", "Rh", "Rh", "Rh", "Rh", "Rh", "Rh", "Rh", "Rh", "Rh", "Rh", "Rh", "Rh", "Rh", "Rh", "Rh", "Rh", "Rh", "Rh", "Rh", "Rh", "Rh", "Rh", "Rh", "Rh", "Rh", "Rh", "Rh", "Rh", "Rh", "Rh", "Rh", "Rh", "Rh"], "cartesian_positions_angstrom": [[-5.635, 6.229, -16.224], [0.62, 1.754, -16.201], [-2.045, 1.796, -16.204], [-2.938, 6.226, -16.209], [-0.246, 6.236, -16.187], [-4.451, 4.227, -15.167], [3.577, 4.143, -15.147], [0.94, 4.161, -15.107], [-1.768, 4.247, -15.097], [-7.141, 4.172, -15.105], [2.095, 2.085, -13.866], [-0.617, 2.206, -13.888], [-3.221, 2.319, -13.851], [-4.109, 6.606, -13.842], [-1.421, 6.726, -13.809], [2.372, 4.584, -12.868], [-8.398, 4.591, -12.721], [-0.251, 4.559, -12.751], [-4.524, 4.255, -12.599], [-2.395, 6.633, -11.244], [-2.232, 2.121, -11.09], [2.292, 2.589, -11.07], [-0.074, 6.689, -9.335], [0.01, 2.258, -9.307], [-4.457, 6.681, -9.283], [-4.471, 4.416, -7.84], [0.009, 0.017, -7.845], [-0.005, 4.484, -7.845], [-6.702, 4.468, -6.376], [2.234, 4.468, -6.376], [-2.234, 4.468, -6.376], [-2.234, 6.702, -4.653], [-6.702, 6.702, -4.653], [-2.234, 2.234, -4.653], [-4.468, 2.234, -2.929], [-4.468, 6.702, -2.929], [0.0, 2.234, -2.929], [-4.468, 4.468, -1.464], [0.0, 0.0, -1.464], [0.0, 4.468, -1.464], [-6.702, 4.468, 0.0], [2.234, 4.468, 0.0], [-2.234, 4.468, 0.0], [-2.234, 6.702, 1.724], [-6.702, 6.702, 1.724], [-2.234, 2.234, 1.724], [-4.468, 2.234, 3.447], [-4.468, 6.702, 3.447], [0.0, 2.234, 3.447], [-4.468, 4.468, 4.912], [0.0, 0.0, 4.912], [0.0, 4.468, 4.912], [-6.702, 4.468, 6.376], [2.234, 4.468, 6.376], [-2.234, 4.468, 6.376], [-2.193, 6.718, 8.077], [-6.573, 6.738, 8.048], [-2.302, 2.266, 8.224], [0.172, 1.837, 9.72], [-4.448, 6.354, 9.82], [-0.122, 6.557, 9.906], [2.12, 4.241, 11.494], [-5.438, 4.468, 11.449], [-8.265, 4.38, 11.469], [0.693, 2.388, 12.408], [-5.235, 6.889, 12.378], [-1.89, 2.917, 12.48], [-4.531, 2.417, 12.546], [-2.672, 6.826, 12.591], [-6.927, 4.798, 13.605], [-0.769, 0.397, 13.652], [1.021, 4.795, 13.755], [-4.259, 4.824, 13.768], [-1.586, 4.97, 13.832], [2.287, 2.767, 14.723], [-3.093, 2.774, 14.847], [-3.985, 7.272, 14.826], [-0.394, 2.8, 14.881], [-1.279, 7.352, 14.891], [2.527, 5.222, 16.002], [0.742, 0.771, 15.939], [-0.168, 5.254, 16.045], [-5.526, 5.272, 16.019], [-2.861, 5.269, 16.045], [-5.267, 7.654, 17.144], [-2.595, 7.676, 17.168], [0.998, 3.186, 17.141], [-4.384, 3.203, 17.175], [-1.685, 3.199, 17.154], [-4.126, 5.623, 18.323], [-1.443, 5.61, 18.308], [-6.8, 5.616, 18.274], [1.248, 5.624, 18.287], [-0.537, 1.126, 18.27], [-2.987, 3.555, 19.451], [-0.307, 3.568, 19.442], [-5.67, 3.582, 19.453], [2.387, 3.574, 19.434], [-3.885, 8.033, 19.461], [-1.816, 1.514, 20.575], [0.868, 1.52, 20.552], [-0.024, 5.982, 20.579], [-5.402, 5.994, 20.587], [-2.714, 6.0, 20.57]]}}, {"contact_face": "(111)", "contact_strains_percent": [5.2, 1.2], "area_angstrom2": 99.8, "formula": "Cd20Rh105Te45Zn20", "electron_barrier_eV": 0.95, "hole_barrier_eV": 0.52, "interface_energy_J_per_m2": 0.88, "rough_electron_barriers_at_the_semiconductors_upper_and_lower_faces_from_the_field_in_its_middle_eV": [1.23, 0.68], "depth_of_the_deepest_atom_whose_bonding_differs_from_the_bulks_angstrom": 3.6, "k_mesh": [4, 4, 1], "largest_force_eV_per_angstrom": 0.075, "relaxation_settled": true, "thickest_mixed_layer_angstrom": 0.1, "contact_atoms": 105, "contact_atoms_over_3.6_angstrom_from_the_semiconductors": 72, "structure_from_the_learned_potential": {"lattice_angstrom": [[4.468, 8.936, 0.0], [-8.936, 4.468, 0.0], [4.076, -2.399, 41.586]], "species": ["Rh", "Rh", "Rh", "Rh", "Rh", "Rh", "Rh", "Rh", "Rh", "Rh", "Rh", "Rh", "Rh", "Rh", "Rh", "Rh", "Rh", "Rh", "Rh", "Rh", "Rh", "Rh", "Rh", "Rh", "Rh", "Rh", "Rh", "Rh", "Rh", "Cd", "Te", "Te", "Te", "Te", "Te", "Cd", "Cd", "Cd", "Te", "Te", "Te", "Te", "Te", "Cd", "Zn", "Zn", "Zn", "Zn", "Zn", "Te", "Te", "Te", "Te", "Te", "Cd", "Cd", "Cd", "Cd", "Cd", "Te", "Te", "Te", "Te", "Te", "Zn", "Zn", "Zn", "Zn", "Zn", "Te", "Te", "Te", "Te", "Te", "Cd", "Cd", "Cd", "Cd", "Cd", "Te", "Te", "Te", "Te", "Te", "Zn", "Zn", "Zn", "Zn", "Zn", "Te", "Te", "Te", "Te", "Te", "Cd", "Cd", "Cd", "Cd", "Cd", "Te", "Te", "Te", "Te", "Te", "Zn", "Rh", "Te", "Te", "Te", "Zn", "Zn", "Zn", "Zn", "Te", "Te", "Rh", "Rh", "Rh", "Rh", "Rh", "Rh", "Rh", "Rh", "Rh", "Rh", "Rh", "Rh", "Rh", "Rh", "Rh", "Rh", "Rh", "Rh", "Rh", "Rh", "Rh", "Rh", "Rh", "Rh", "Rh", "Rh", "Rh", "Rh", "Rh", "Rh", "Rh", "Rh", "Rh", "Rh", "Rh", "Rh", "Rh", "Rh", "Rh", "Rh", "Rh", "Rh", "Rh", "Rh", "Rh", "Rh", "Rh", "Rh", "Rh", "Rh", "Rh", "Rh", "Rh", "Rh", "Rh", "Rh", "Rh", "Rh", "Rh", "Rh", "Rh", "Rh", "Rh", "Rh", "Rh", "Rh", "Rh", "Rh", "Rh", "Rh", "Rh", "Rh", "Rh", "Rh", "Rh"], "cartesian_positions_angstrom": [[-1.347, 8.995, -16.611], [-4.024, 8.08, -16.608], [-1.898, 6.294, -16.603], [-6.125, 9.858, -16.585], [-4.624, 5.405, -16.595], [-5.219, 2.727, -16.598], [-3.442, 10.778, -16.597], [0.725, 7.165, -16.591], [0.15, 4.503, -16.589], [-6.695, 7.19, -16.578], [-2.505, 3.618, -16.554], [3.43, 8.095, -16.552], [-7.328, 4.533, -16.547], [1.343, 9.894, -16.554], [-0.487, 1.81, -16.532], [-3.486, 6.574, -14.524], [-2.968, 9.266, -14.476], [1.78, 8.334, -14.474], [-2.32, 11.892, -14.457], [-4.18, 3.913, -14.46], [-0.848, 7.481, -14.467], [-0.284, 10.176, -14.436], [-4.987, 11.041, -14.426], [-5.522, 8.35, -14.414], [-6.126, 5.709, -14.393], [-1.411, 4.862, -14.395], [1.239, 5.702, -14.392], [-2.138, 2.118, -14.225], [0.033, 0.289, -14.218], [0.643, 3.0, -14.162], [-1.464, 9.065, -12.427], [-6.053, 9.864, -12.418], [-2.683, 3.912, -12.405], [-7.082, 4.44, -12.389], [2.705, 9.32, -12.363], [-4.754, 6.853, -12.162], [-0.268, 6.156, -12.086], [-2.216, 11.116, -10.359], [-4.028, 6.734, -9.377], [-0.343, 2.251, -9.365], [0.03, 6.655, -9.361], [-4.728, 11.225, -9.334], [-4.163, 2.202, -9.339], [-6.669, 6.758, -9.135], [-4.419, 4.324, -7.826], [-4.425, 9.095, -7.832], [-0.049, 0.008, -7.852], [-0.058, 4.501, -7.901], [0.006, 8.91, -7.909], [-6.702, 4.468, -6.376], [2.234, 4.468, -6.376], [2.234, 8.936, -6.376], [-2.234, 4.468, -6.376], [-2.234, 8.936, -6.376], [-2.234, 11.169, -4.653], [-6.702, 6.702, -4.653], [2.234, 6.702, -4.653], [-2.234, 2.234, -4.653], [-2.234, 6.702, -4.653], [0.0, 11.169, -2.929], [-4.468, 6.702, -2.929], [-4.468, 11.169, -2.929], [0.0, 2.234, -2.929], [0.0, 6.702, -2.929], [-4.468, 4.468, -1.464], [-4.468, 8.936, -1.464], [0.0, 0.0, -1.464], [0.0, 4.468, -1.464], [0.0, 8.936, -1.464], [-6.702, 4.468, 0.0], [2.234, 4.468, 0.0], [2.234, 8.936, 0.0], [-2.234, 4.468, 0.0], [-2.234, 8.936, 0.0], [-2.234, 11.169, 1.724], [-6.702, 6.702, 1.724], [2.234, 6.702, 1.724], [-2.234, 2.234, 1.724], [-2.234, 6.702, 1.724], [0.0, 11.169, 3.447], [-4.468, 6.702, 3.447], [-4.468, 11.169, 3.447], [0.0, 2.234, 3.447], [0.0, 6.702, 3.447], [-4.468, 4.468, 4.912], [-4.468, 8.936, 4.912], [0.0, 0.0, 4.912], [0.0, 4.468, 4.912], [0.0, 8.936, 4.912], [-6.702, 4.468, 6.376], [2.234, 4.468, 6.376], [2.234, 8.936, 6.376], [-2.234, 4.468, 6.376], [-2.234, 8.936, 6.376], [-2.239, 11.2, 8.14], [-6.844, 6.749, 8.116], [2.275, 6.762, 8.186], [-2.283, 2.295, 8.116], [-2.172, 6.762, 8.124], [0.033, 10.308, 9.599], [-4.524, 6.418, 9.617], [-0.008, 6.092, 9.75], [-4.402, 10.792, 9.852], [-0.08, 1.495, 9.856], [-3.845, 12.124, 12.066], [-7.518, 5.872, 12.09], [-5.605, 3.974, 12.097], [1.85, 4.072, 12.126], [-2.371, 4.813, 12.141], [-4.803, 6.911, 12.115], [-0.398, 6.996, 12.152], [0.231, 10.208, 12.151], [-1.15, 2.173, 12.19], [-2.662, 9.02, 12.19], [2.272, 8.057, 12.223], [-4.23, 5.183, 14.007], [-0.924, 8.752, 14.102], [1.749, 9.705, 14.138], [-3.09, 10.566, 14.193], [-5.749, 9.631, 14.217], [1.119, 6.926, 14.232], [-4.884, 2.531, 14.226], [-6.343, 6.968, 14.228], [-3.682, 7.847, 14.227], [-1.541, 6.066, 14.24], [-7.012, 4.29, 14.244], [-2.124, 3.363, 14.244], [3.817, 7.846, 14.267], [0.489, 4.284, 14.272], [-0.018, 1.6, 14.347], [0.128, 9.917, 16.34], [-3.167, 6.343, 16.354], [-5.806, 5.443, 16.353], [-0.471, 7.266, 16.361], [-4.636, 10.801, 16.383], [-1.666, 1.858, 16.385], [-3.749, 3.666, 16.364], [-5.232, 8.136, 16.372], [-1.981, 11.71, 16.377], [1.626, 5.462, 16.386], [-2.526, 9.034, 16.378], [-1.091, 4.562, 16.403], [2.19, 8.155, 16.407], [1.028, 2.785, 16.423], [-8.549, 4.547, 16.44], [-4.742, 6.635, 18.505], [-5.331, 3.952, 18.524], [-1.448, 10.204, 18.524], [-2.053, 7.525, 18.514], [-6.813, 8.416, 18.545], [-7.407, 5.744, 18.543], [-3.531, 11.993, 18.54], [-4.116, 9.316, 18.532], [0.036, 5.735, 18.512], [-0.575, 3.065, 18.533], [3.286, 9.301, 18.562], [2.71, 6.622, 18.523], [-2.682, 4.844, 18.538], [-3.262, 2.174, 18.526], [0.629, 8.423, 18.538], [-6.31, 6.904, 20.694], [-6.909, 4.23, 20.698], [-3.02, 10.491, 20.711], [-3.621, 7.804, 20.689], [0.52, 4.232, 20.699], [-0.068, 1.549, 20.695], [3.816, 7.807, 20.703], [-5.695, 9.592, 20.7], [-1.558, 6.021, 20.682], [-2.17, 3.337, 20.697], [1.711, 9.601, 20.689], [1.127, 6.913, 20.69], [-4.237, 5.125, 20.696], [-4.835, 2.448, 20.7], [-0.954, 8.7, 20.685], [1.045, 2.731, 22.846], [-8.478, 4.517, 22.879], [-4.625, 10.777, 22.866], [-5.223, 8.065, 22.828], [-1.053, 4.504, 22.838], [-1.638, 1.839, 22.856], [2.22, 8.089, 22.839], [1.65, 5.418, 22.841], [-3.122, 6.3, 22.858], [-3.743, 3.614, 22.896], [0.134, 9.888, 22.876], [-0.462, 7.184, 22.851], [-5.826, 5.391, 22.884], [-1.944, 11.656, 22.864], [-2.534, 8.975, 22.87]]}, "structure_relaxed_in_r2scan": {"lattice_angstrom": [[4.468, 8.936, 0.0], [-8.936, 4.468, 0.0], [4.074, -2.41, 41.578]], "species": ["Rh", "Rh", "Rh", "Rh", "Rh", "Rh", "Rh", "Rh", "Rh", "Rh", "Rh", "Rh", "Rh", "Rh", "Rh", "Rh", "Rh", "Rh", "Rh", "Rh", "Rh", "Rh", "Rh", "Rh", "Rh", "Rh", "Rh", "Rh", "Rh", "Cd", "Te", "Te", "Te", "Te", "Te", "Cd", "Cd", "Cd", "Te", "Te", "Te", "Te", "Te", "Cd", "Zn", "Zn", "Zn", "Zn", "Zn", "Te", "Te", "Te", "Te", "Te", "Cd", "Cd", "Cd", "Cd", "Cd", "Te", "Te", "Te", "Te", "Te", "Zn", "Zn", "Zn", "Zn", "Zn", "Te", "Te", "Te", "Te", "Te", "Cd", "Cd", "Cd", "Cd", "Cd", "Te", "Te", "Te", "Te", "Te", "Zn", "Zn", "Zn", "Zn", "Zn", "Te", "Te", "Te", "Te", "Te", "Cd", "Cd", "Cd", "Cd", "Cd", "Te", "Te", "Te", "Te", "Te", "Zn", "Rh", "Te", "Te", "Te", "Zn", "Zn", "Zn", "Zn", "Te", "Te", "Rh", "Rh", "Rh", "Rh", "Rh", "Rh", "Rh", "Rh", "Rh", "Rh", "Rh", "Rh", "Rh", "Rh", "Rh", "Rh", "Rh", "Rh", "Rh", "Rh", "Rh", "Rh", "Rh", "Rh", "Rh", "Rh", "Rh", "Rh", "Rh", "Rh", "Rh", "Rh", "Rh", "Rh", "Rh", "Rh", "Rh", "Rh", "Rh", "Rh", "Rh", "Rh", "Rh", "Rh", "Rh", "Rh", "Rh", "Rh", "Rh", "Rh", "Rh", "Rh", "Rh", "Rh", "Rh", "Rh", "Rh", "Rh", "Rh", "Rh", "Rh", "Rh", "Rh", "Rh", "Rh", "Rh", "Rh", "Rh", "Rh", "Rh", "Rh", "Rh", "Rh", "Rh", "Rh"], "cartesian_positions_angstrom": [[-1.35, 8.993, -16.609], [-4.02, 8.073, -16.604], [-1.904, 6.301, -16.576], [-6.111, 9.866, -16.584], [-4.631, 5.408, -16.591], [-5.224, 2.727, -16.584], [-3.431, 10.775, -16.579], [0.717, 7.175, -16.575], [0.159, 4.513, -16.566], [-6.7, 7.183, -16.558], [-2.52, 3.626, -16.561], [3.43, 8.098, -16.545], [-7.32, 4.524, -16.548], [1.347, 9.888, -16.556], [-0.474, 1.815, -16.529], [-3.501, 6.575, -14.512], [-2.964, 9.263, -14.467], [1.779, 8.338, -14.481], [-2.316, 11.895, -14.454], [-4.148, 3.905, -14.472], [-0.836, 7.478, -14.428], [-0.286, 10.175, -14.444], [-5.007, 11.007, -14.438], [-5.524, 8.345, -14.417], [-6.116, 5.688, -14.395], [-1.427, 4.858, -14.4], [1.261, 5.724, -14.386], [-2.14, 2.113, -14.239], [0.038, 0.257, -14.21], [0.639, 2.991, -14.155], [-1.458, 9.081, -12.427], [-6.057, 9.83, -12.399], [-2.688, 3.926, -12.394], [-7.076, 4.441, -12.378], [2.718, 9.328, -12.383], [-4.752, 6.839, -12.164], [-0.293, 6.118, -12.095], [-2.228, 11.142, -10.312], [-3.999, 6.74, -9.392], [-0.324, 2.26, -9.383], [0.084, 6.651, -9.38], [-4.746, 11.239, -9.332], [-4.159, 2.202, -9.359], [-6.645, 6.801, -9.136], [-4.424, 4.316, -7.828], [-4.426, 9.113, -7.824], [-0.045, 0.032, -7.854], [-0.065, 4.5, -7.91], [-0.002, 8.914, -7.921], [-6.702, 4.468, -6.376], [2.234, 4.468, -6.376], [2.234, 8.936, -6.376], [-2.234, 4.468, -6.376], [-2.234, 8.936, -6.376], [-2.234, 11.169, -4.653], [-6.702, 6.702, -4.653], [2.234, 6.702, -4.653], [-2.234, 2.234, -4.653], [-2.234, 6.702, -4.653], [0.0, 11.169, -2.929], [-4.468, 6.702, -2.929], [-4.468, 11.169, -2.929], [0.0, 2.234, -2.929], [0.0, 6.702, -2.929], [-4.468, 4.468, -1.464], [-4.468, 8.936, -1.464], [0.0, 0.0, -1.464], [0.0, 4.468, -1.464], [0.0, 8.936, -1.464], [-6.702, 4.468, 0.0], [2.234, 4.468, 0.0], [2.234, 8.936, 0.0], [-2.234, 4.468, 0.0], [-2.234, 8.936, 0.0], [-2.234, 11.169, 1.724], [-6.702, 6.702, 1.724], [2.234, 6.702, 1.724], [-2.234, 2.234, 1.724], [-2.234, 6.702, 1.724], [0.0, 11.169, 3.447], [-4.468, 6.702, 3.447], [-4.468, 11.169, 3.447], [0.0, 2.234, 3.447], [0.0, 6.702, 3.447], [-4.468, 4.468, 4.912], [-4.468, 8.936, 4.912], [0.0, 0.0, 4.912], [0.0, 4.468, 4.912], [0.0, 8.936, 4.912], [-6.702, 4.468, 6.376], [2.234, 4.468, 6.376], [2.234, 8.936, 6.376], [-2.234, 4.468, 6.376], [-2.234, 8.936, 6.376], [-2.24, 11.207, 8.144], [-6.851, 6.751, 8.113], [2.267, 6.764, 8.173], [-2.27, 2.296, 8.116], [-2.175, 6.766, 8.117], [0.039, 10.312, 9.6], [-4.52, 6.412, 9.605], [-0.012, 6.081, 9.735], [-4.409, 10.79, 9.844], [-0.077, 1.428, 9.838], [-3.849, 12.125, 12.064], [-7.544, 5.875, 12.073], [-5.647, 4.002, 12.119], [1.856, 4.046, 12.162], [-2.391, 4.816, 12.165], [-4.79, 6.912, 12.112], [-0.396, 7.003, 12.132], [0.247, 10.243, 12.15], [-1.197, 2.106, 12.169], [-2.645, 9.021, 12.174], [2.272, 8.038, 12.22], [-4.222, 5.173, 14.027], [-0.929, 8.754, 14.105], [1.74, 9.696, 14.141], [-3.079, 10.564, 14.186], [-5.748, 9.636, 14.217], [1.107, 6.939, 14.239], [-4.9, 2.52, 14.241], [-6.325, 6.957, 14.247], [-3.661, 7.855, 14.217], [-1.524, 6.065, 14.234], [-7.019, 4.302, 14.279], [-2.092, 3.355, 14.226], [3.818, 7.853, 14.267], [0.511, 4.283, 14.299], [-0.046, 1.588, 14.326], [0.123, 9.931, 16.344], [-3.171, 6.344, 16.356], [-5.802, 5.452, 16.366], [-0.471, 7.276, 16.366], [-4.639, 10.805, 16.382], [-1.663, 1.864, 16.389], [-3.751, 3.667, 16.369], [-5.231, 8.141, 16.369], [-1.995, 11.712, 16.383], [1.632, 5.467, 16.396], [-2.53, 9.032, 16.38], [-1.085, 4.573, 16.406], [2.188, 8.154, 16.408], [1.026, 2.773, 16.428], [-8.553, 4.547, 16.45], [-4.736, 6.642, 18.514], [-5.328, 3.941, 18.535], [-1.45, 10.203, 18.532], [-2.057, 7.518, 18.527], [-6.822, 8.42, 18.541], [-7.416, 5.752, 18.559], [-3.541, 11.997, 18.55], [-4.116, 9.32, 18.541], [0.037, 5.743, 18.526], [-0.586, 3.058, 18.534], [3.278, 9.297, 18.576], [2.716, 6.617, 18.546], [-2.683, 4.841, 18.541], [-3.258, 2.17, 18.532], [0.623, 8.423, 18.547], [-6.305, 6.9, 20.692], [-6.908, 4.228, 20.697], [-3.018, 10.493, 20.706], [-3.624, 7.8, 20.692], [0.517, 4.226, 20.692], [-0.06, 1.549, 20.697], [3.81, 7.805, 20.705], [-5.706, 9.577, 20.697], [-1.556, 6.013, 20.68], [-2.169, 3.338, 20.696], [1.708, 9.597, 20.694], [1.133, 6.918, 20.686], [-4.236, 5.118, 20.692], [-4.838, 2.446, 20.705], [-0.968, 8.688, 20.692], [1.053, 2.738, 22.842], [-8.479, 4.507, 22.875], [-4.619, 10.768, 22.859], [-5.222, 8.06, 22.832], [-1.052, 4.497, 22.835], [-1.634, 1.83, 22.841], [2.218, 8.083, 22.841], [1.647, 5.408, 22.832], [-3.13, 6.286, 22.856], [-3.746, 3.61, 22.892], [0.126, 9.871, 22.863], [-0.456, 7.175, 22.848], [-5.807, 5.391, 22.878], [-1.947, 11.644, 22.859], [-2.547, 8.962, 22.867]]}}], "notes_on_the_results": {"notes": ["in cells 1, 2 and 4 the two interfaces together are rich in the semiconductor's anions, as the search could choose among a face's endings and add atoms; a real contact with fewer to draw on could have another barrier", "the search could add or remove atoms at the chemical potentials given, as if from a reservoir, and the interface energy includes what that gained; had the two crystals been their only source, with pure elements left over or the alloy's proportions shifted, the same cells would give 0.96 J/m², or less if those elements reacted in turn", "along (001) this ordered alloy is a stack of pure planes, and the search tried only three of each face's four endings, so which parent compound's layer meets the contact, and a surplus of up to a plane, may come from that limit or from only a slight preference"]}, "run_times": ["structure search with the learned potential PET-MAD, 6 runs (74 to 190 atoms): 395 to 1,173 s each on 16 vCPUs (AMD EPYC, Intel Xeon).", "r²SCAN relaxation in our DFT code, 3 runs (174 to 190 atoms): 375 to 669 s each on 60 vCPUs (AMD EPYC, Intel Xeon).", "r²SCAN single point in our DFT code (174 atoms): 2,416 s on 60 vCPUs (Intel Xeon).", "r²SCAN single point in our DFT code, 2 runs (174 to 190 atoms): 552 to 573 s each on 60 vCPUs (AMD EPYC).", "r²SCAN relaxation in our DFT code (104 atoms): 125 s on 16 vCPUs (Intel Xeon).", "r²SCAN single point in our DFT code (104 atoms): 358 s on 16 vCPUs (Intel Xeon)."]}